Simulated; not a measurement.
{"formula": "YbAu3Ga7", "space_group": "R-3c", "property": "plasma frequency and Fermi velocity", "method": {"name": "r²SCAN", "program": "The DFT code and BoltzTraP2 26.3.1", "known_error": "In our tests on 28 metals, its plasma frequencies missed the measured ones by 13% in the median and were mostly too high, most of all in the magnets Fe and FeSn, at 1.7 and 2.6 times the measured."}, "notes": ["BoltzTraP2 interpolated the bands from 1064 irreducible k-points. The sums over the Fermi surface are at 300 K, without spin–orbit coupling. The plasma frequency is Drude's, unscreened. All electrons are taken to have one mean free path λ, which isn't calculated. Correlations that make electrons heavier are left out.", "The remaining notes are on the crystal's structure and ground state.", "r²SCAN binds trivalent Yb too weakly, by about 0.6 eV for each Yb atom beyond its usual error, and divalent YbCl₂ by 0.4, in our tests against measurement. It also puts Yb's filled 4f levels too high, which narrows the gap of a compound of divalent Yb or closes it."], "caution": "The crystal's structure or ground state is in some doubt; see the notes after the results.", "values": {"plasma_frequency_eV": 3.72, "rms_fermi_velocity_1e5_m_per_s": 4.68, "resistivity_times_mean_free_path_1e-16_ohm_m2": 17.6, "lowest_plasma_frequency_eV": 3.0, "highest_plasma_frequency_eV": 4.03, "resistivity_times_mean_free_path_along_best_axis_1e-16_ohm_m2": 15.8, "resistivity_times_mean_free_path_along_worst_axis_1e-16_ohm_m2": 23.1}, "structure": {"cell": {"a": 8.179, "c": 20.815}, "sites": [["Yb", "6b", 0, 0, 0], ["Au", "18e", 0.3175, 0, 0.25], ["Ga", "6a", 0, 0, 0.25], ["Ga", "36f", 0.0123, 0.2048, 0.1345]], "relaxed_in": "r²SCAN", "starting_structure": "a measured one from the Crystallography Open Database"}, "ground_state": {"method": "r²SCAN", "program": "dft", "energy_above_hull_meV_per_atom": 8, "magnetic_order": "none"}, "notes_on_the_results": {"notes": ["The plasma frequency is 4.03 eV in the ab plane and 3.00 along c, with a root mean square of 3.72. On their own k-mesh, these sums have 0.44 states per eV and atom at the Fermi level.", "The resistivity times λ is 15.8 × 10⁻¹⁶ Ω m² in the ab plane and 23.1 along c, with a harmonic mean of 17.6.", "The remaining notes are on the crystal's structure and ground state.", "Spin–orbit coupling takes the ground state's density of states at the Fermi level from 0.47 to 0.88 per eV per atom. So large a change may come from a sharp peak, and is then unreliable."]}, "run_times": {"this_property": ["r²SCAN single point with band energies, 10 runs (22 atoms, 5×5×5 k-mesh): from 15 s (bands at 32 k-points) to 80 s (bands at 532 k-points) on 16 vCPUs (AMD EPYC), summing to 9.8 min.", "BoltzTraP2, band interpolation and Boltzmann transport, 5 runs (22 atoms, 21 bands): from 6 s (32 irreducible k-points) to 15 s (1,064 irreducible k-points) on 4 vCPUs (Intel Xeon), summing to 44 s.", "Together these used 2.6 vCPU-hours."]}}